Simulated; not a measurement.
{"material": "amorphous Sn₇₇In₁₁Ga₆Zn₆ oxide", "family": "amorphous oxide semiconductors", "design": {"base": "Sn", "second": "Ga", "second_percent": 6, "third": "In", "third_percent": 11, "fourth": "Zn", "fourth_percent": 6}, "nominal_atomic_percent": {"Ga": 2.1, "In": 3.85, "O": 64.97, "Sn": 26.97, "Zn": 2.1}, "method": "One cell of this glass, which learned potentials quenched from the melt and DFT then relaxed. One cell's values scatter about the glass's. Springs kept the hot anions from pairing. So fast a quench leaves more disorder than a real glass has, and the composition may really crystallise or unmix. VASP then calculated the cells in r²SCAN+rVV10 at one k-point, without spin. A cell counts as relaxed if no force is over 0.15 eV/Å. A learned potential proposes how the ions follow a strain or a field, and directions in which it slides are pinned. That can leave one cell's modulus a fifth too high. The moduli are Voigt's averages, an upper bound. Neighbours are counted within 1.32 times the cation's usual distance to its three nearest anions, and their means are over the cations. The mean bond length averages each kind of bond's median. The formation energy is from the elements' crystals and molecules, whose runs had their own cutoff and k-meshes, with no correction. The electrons' responses are plain r²SCAN's. ε∞ is from our DFT code, by perturbation theory on a 3×3×3 mesh, with the cells as VASP had relaxed them. The ions' part of κ is VASP's, with Born charges from a finite field at one k-point. The spectrum is VASP's, of independent electrons on a 3×3×3 mesh, with the empty bands raised by HSE06's shift. Tauc's line is fitted where α is 30,000 to 200,000 per cm, and no gap is given where it ends well below the cells' lowest transitions. The index is at 633 nm, from our DFT code's ε∞, with that spectrum's dispersion.", "check_against_measurements": {"summary": "Against measurements on dense films and bulk glasses of oxides and oxynitrides, this method's mean error, and its root-mean-square error in a change, were: density 1% low and 5% (45 cases); Young's modulus 18% low and 21% (29 cases); index 1% high and 3% (34 cases); dielectric constant κ 3% low and 37% (76 cases); Tauc gap 13% low and 23% (31 cases, and 1 with no value). Over amorphous materials of all sorts, they were 1% high and 2% for 50 bond lengths, and 1% high and 13% for 53 coordination numbers. No formation energy or thermal conductivity was compared. Those cases had ε∞ from VASP's finite field at one k-point, so the index and κ with our DFT code's ε∞ haven't been compared with measurements.", "properties": {"density": {"bar": "met", "least_change_taken_as_resolved": "12%"}, "Young's modulus": {"bar": "missed, with an error in a change of 21% (23% among films), against a bar of 11% and 64% for predicting no change", "least_change_taken_as_resolved": "26%"}, "refractive index": {"bar": "missed, with an error in a change of 4.1% among films, against a bar of 3.5% and 19% for predicting no change", "least_change_taken_as_resolved": "7%"}, "dielectric constant κ": {"bar": "missed, with an error in a change of 37% (45% among films), against a bar of 15% and 90% for predicting no change", "least_change_taken_as_resolved": "57%"}, "mean bond length": {"bar": "missed, with an error in a change of 2.7% among films, against a bar of 2% and 22% for predicting no change", "least_change_taken_as_resolved": "4%"}, "mean coordination number": {"bar": "missed, with an error in a change of 13% (15% among films), against a bar of 10% and 69% for predicting no change", "least_change_taken_as_resolved": "17%"}}}, "atoms_in_the_cell": {"Ga": 2, "In": 4, "O": 65, "Sn": 27, "Zn": 2}, "density_g_per_cm3": 6.205, "youngs_modulus_gpa": 103.278, "mean_coordination": 5.629, "mean_bond_length_angstrom": 2.069, "formation_energy_ev_per_atom": -1.727, "static_dielectric_constant": 13.928, "refractive_index": 2.084, "bulk_modulus_gpa": 95.227, "shear_modulus_gpa": 39.143, "electronic_dielectric_constant": 4.113, "hse06_gap_between_levels_at_gamma_ev": 2.284, "failures": [], "structure_from_the_learned_potential": {"cubic_cell_side_angstrom": 11.014, "positions_angstrom": {"Ga": [[6.884, 10.894, 5.023], [7.156, 1.85, 10.86]], "In": [[5.966, 10.489, 2.093], [6.747, 5.568, 8.038], [0.135, 7.951, 9.184], [1.52, 1.33, 8.818]], "O": [[5.835, 6.009, 9.95], [0.774, 2.242, 5.255], [7.554, 3.459, 0.64], [4.662, 8.639, 9.53], [1.334, 7.66, 7.416], [3.433, 2.6, 3.356], [4.004, 9.066, 6.539], [8.237, 7.783, 3.311], [3.475, 5.642, 3.013], [4.102, 6.346, 6.938], [4.52, 3.309, 0.604], [8.05, 4.143, 4.692], [1.674, 8.942, 1.286], [1.468, 9.573, 4.496], [10.493, 9.059, 2.681], [5.433, 4.721, 4.483], [3.852, 0.977, 9.265], [0.852, 4.91, 7.349], [6.515, 1.942, 9.093], [5.223, 10.612, 4.15], [2.674, 0.538, 5.318], [9.622, 3.355, 6.936], [0.102, 0.869, 1.844], [9.566, 2.387, 3.442], [1.913, 1.826, 10.867], [7.997, 7.082, 0.175], [10.025, 8.064, 5.523], [7.334, 9.985, 10.269], [2.058, 8.938, 9.523], [8.861, 1.181, 10.976], [4.731, 2.114, 6.021], [9.856, 6.481, 7.643], [3.419, 8.459, 3.235], [7.678, 9.395, 5.732], [5.473, 5.458, 1.441], [5.567, 7.184, 4.093], [8.29, 4.271, 8.957], [8.043, 5.409, 2.415], [5.829, 1.041, 0.777], [7.321, 1.453, 5.891], [2.364, 4.58, 0.497], [6.355, 2.725, 3.102], [0.99, 10.927, 7.502], [2.897, 4.474, 5.669], [7.496, 6.448, 6.149], [10.615, 5.276, 4.729], [10.055, 8.904, 10.925], [0.015, 2.964, 9.431], [0.049, 0.175, 10.178], [7.127, 7.62, 8.358], [9.879, 11.002, 4.984], [9.002, 0.778, 8.104], [10.39, 3.79, 1.166], [6.446, 3.669, 7.14], [10.883, 5.978, 10.058], [4.306, 4.063, 8.914], [7.684, 10.657, 3.309], [5.657, 8.618, 1.165], [2.661, 2.659, 7.487], [3.501, 7.102, 0.644], [1.871, 6.929, 4.781], [9.641, 9.104, 8.286], [0.157, 6.679, 2.063], [2.869, 6.209, 9.181], [3.747, 10.657, 1.09]], "Sn": [[0.297, 6.546, 6.082], [3.842, 1.453, 0.227], [10.135, 3.416, 5.021], [7.41, 6.151, 4.198], [0.126, 10.142, 1.024], [2.802, 4.779, 7.712], [6.359, 3.062, 5.155], [2.819, 2.515, 5.251], [4.039, 5.288, 10.66], [3.33, 9.011, 0.044], [9.124, 9.383, 4.155], [10.819, 2.041, 0.248], [9.132, 10.548, 9.619], [10.247, 4.643, 8.571], [4.716, 7.175, 2.258], [4.751, 2.289, 8.063], [0.667, 0.147, 5.613], [3.255, 8.014, 8.044], [3.859, 6.103, 4.938], [8.536, 8.035, 6.989], [0.612, 5.285, 0.764], [8.056, 2.424, 7.805], [6.588, 8.152, 10.23], [3.502, 9.805, 4.812], [8.254, 3.445, 2.505], [1.326, 8.036, 3.126], [4.656, 3.914, 2.57]], "Zn": [[7.247, 5.349, 0.389], [9.251, 7.498, 1.589]]}}, "structure_relaxed_by_dft": {"cubic_cell_side_angstrom": 11.001, "positions_angstrom": {"Ga": [[6.876, 10.885, 5.024], [7.148, 1.823, 10.84]], "In": [[5.957, 10.478, 2.102], [6.693, 5.575, 8.006], [0.14, 7.946, 9.175], [1.516, 1.319, 8.804]], "O": [[5.814, 6.01, 9.922], [0.766, 2.244, 5.245], [7.536, 3.446, 0.619], [4.66, 8.636, 9.517], [1.346, 7.656, 7.398], [3.422, 2.606, 3.343], [3.997, 9.08, 6.549], [8.224, 7.776, 3.296], [3.474, 5.634, 3.004], [4.125, 6.335, 6.934], [4.513, 3.31, 0.595], [8.042, 4.133, 4.695], [1.675, 8.931, 1.292], [1.462, 9.545, 4.504], [10.487, 9.059, 2.691], [5.423, 4.707, 4.479], [3.843, 0.961, 9.262], [0.848, 4.905, 7.346], [6.495, 1.922, 9.072], [5.21, 10.606, 4.147], [2.673, 0.536, 5.299], [9.609, 3.35, 6.933], [0.127, 0.873, 1.855], [9.558, 2.373, 3.431], [1.912, 1.845, 10.855], [7.989, 7.07, 0.153], [10.01, 8.05, 5.508], [7.326, 9.989, 10.26], [2.055, 8.939, 9.514], [8.865, 1.165, 10.996], [4.721, 2.105, 6.008], [9.846, 6.477, 7.633], [3.424, 8.444, 3.237], [7.667, 9.381, 5.733], [5.487, 5.454, 1.434], [5.572, 7.171, 4.091], [8.261, 4.286, 8.947], [8.05, 5.4, 2.405], [5.812, 1.033, 0.782], [7.319, 1.457, 5.905], [2.356, 4.568, 0.493], [6.356, 2.714, 3.092], [0.976, 10.906, 7.489], [2.901, 4.467, 5.668], [7.495, 6.433, 6.139], [10.592, 5.271, 4.722], [10.033, 8.895, 10.922], [0.006, 2.969, 9.426], [0.071, 0.167, 10.168], [7.107, 7.627, 8.341], [9.858, 10.996, 4.978], [8.994, 0.802, 8.125], [10.364, 3.786, 1.17], [6.423, 3.672, 7.124], [10.874, 5.975, 10.051], [4.299, 4.048, 8.899], [7.679, 10.651, 3.302], [5.653, 8.616, 1.162], [2.648, 2.649, 7.48], [3.501, 7.093, 0.642], [1.873, 6.899, 4.769], [9.631, 9.097, 8.275], [0.156, 6.67, 2.069], [2.862, 6.2, 9.171], [3.724, 10.645, 1.101]], "Sn": [[0.301, 6.54, 6.073], [3.827, 1.452, 0.237], [10.111, 3.411, 5.015], [7.416, 6.142, 4.186], [0.125, 10.128, 1.036], [2.795, 4.769, 7.704], [6.351, 3.053, 5.143], [2.807, 2.509, 5.238], [4.034, 5.277, 10.645], [3.328, 9.001, 0.048], [9.109, 9.371, 4.15], [10.818, 2.038, 0.255], [9.134, 10.532, 9.617], [10.222, 4.643, 8.565], [4.725, 7.165, 2.252], [4.736, 2.272, 8.05], [0.661, 0.144, 5.602], [3.26, 8.003, 8.043], [3.862, 6.093, 4.932], [8.526, 8.021, 6.983], [0.607, 5.278, 0.772], [8.034, 2.436, 7.797], [6.581, 8.154, 10.213], [3.498, 9.789, 4.808], [8.26, 3.435, 2.473], [1.326, 8.025, 3.126], [4.663, 3.91, 2.56]], "Zn": [[7.247, 5.327, 0.332], [9.227, 7.484, 1.573]]}}, "run_times": ["r²SCAN response to a field in our DFT code, 4 runs (100 atoms): 28 to 37 s each on one H100."]}